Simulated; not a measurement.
{"formula": "ScNb3(PO4)6", "space_group": "R3", "property": "Seebeck coefficient against doping and temperature", "of": {"carriers": "holes"}, "method": {"name": "Boltzmann equation at a constant relaxation time, on r²SCAN's bands with spin–orbit coupling", "program": "The DFT code and BoltzTraP2 26.3.1", "known_error": "In our only tests with gaps over 1 eV in r²SCAN, on three oxides and TiCoSb, whose gaps reach 2.2 eV, it fell short of all 14 measured coefficients, typically by a third."}, "notes": ["BoltzTraP2 interpolated the bands from 39 k-points that symmetry leaves distinct, and misses further points near the edges by about 4 meV.", "Each mass is that of one parabolic band with as many holes and the same conductivity or Seebeck coefficient.", "The values without an axis are for grains of all orientations side by side.", "While one sign of carrier conducts, the coefficient depends on how the relaxation time changes with energy, and not on its length. The second set of values has scattering in proportion to the density of states, which in doped crystals missed measurements by more, nearly always falling short, and sometimes had the wrong sign.", "Doping only moves the Fermi level in the static crystal's bands, which is crude at 10²¹ per cm³. Phonon drag and polarons are left out, and whether the crystal can be so doped or so heated isn't calculated.", "The remaining notes are on the crystal's structure and ground state.", "In a wide-gap oxide of Ti, V, Nb, Ta, Mo or W, the gap in r²SCAN is typically 0 to 15% below the measured edge of absorption, by our tests."], "caution": "Some of these results are doubtful; see the notes after them.", "structure": {"cell": {"a": 8.711, "c": 22.329}, "sites": [["Sc", "3a", 0, 0, 0.001], ["Nb", "3a", 0, 0, 0.2197], ["Nb", "3a", 0, 0, 0.5017], ["Nb", "3a", 0, 0, 0.7189], ["P", "9b", 0.0516, 0.3858, 0.7764], ["P", "9b", 0.0561, 0.6724, 0.2777], ["O", "9b", 0.0254, 0.8317, 0.2695], ["O", "9b", 0.0503, 0.2128, 0.0566], ["O", "9b", 0.0478, 0.2071, 0.7667], ["O", "9b", 0.1462, 0.4761, 0.1217], ["O", "9b", 0.1539, 0.668, 0.2211], ["O", "9b", 0.161, 0.4708, 0.8335], ["O", "9b", 0.1642, 0.7167, 0.6179], ["O", "9b", 0.1806, 0.7161, 0.3321]], "relaxed_in": "r²SCAN", "starting_structure": "a guess, made by putting other elements into another crystal's structure, and relaxing or resizing it with learned potentials"}, "values": {"net_doping_per_cm3": [1e+18, 1e+19, 1e+20, 1e+21], "seebeck_coefficient_microvolt_per_K": {"300 K": [768, 570, 371, 169], "600 K": [806, 607, 408, 207], "900 K": [830, 632, 433, 233]}, "seebeck_coefficient_with_scattering_by_density_of_states_microvolt_per_K": {"300 K": [762, 564, 366, 169], "600 K": [809, 610, 412, 212], "900 K": [836, 638, 439, 240]}, "seebeck_coefficient_by_axis_microvolt_per_K": {"a": {"300 K": [767, 569, 370, 168], "600 K": [806, 607, 409, 208], "900 K": [831, 632, 434, 234]}, "c": {"300 K": [770, 572, 373, 172], "600 K": [805, 607, 408, 206], "900 K": [828, 630, 431, 231]}}, "conductivity_over_relaxation_time_1e18_per_ohm_m_s": {"300 K": [0.0029, 0.029, 0.29, 2.6], "600 K": [0.0019, 0.019, 0.18, 1.7], "900 K": [0.0014, 0.014, 0.13, 1.3]}, "conductivity_over_relaxation_time_by_axis_1e18_per_ohm_m_s": {"a": {"300 K": [0.0027, 0.027, 0.27, 2.4], "600 K": [0.0017, 0.017, 0.17, 1.6], "900 K": [0.0012, 0.012, 0.12, 1.2]}, "c": {"300 K": [0.0034, 0.034, 0.34, 3.1], "600 K": [0.0022, 0.022, 0.22, 2.0], "900 K": [0.0016, 0.016, 0.16, 1.5]}}, "fermi_level_below_the_valence_band_top_eV": {"300 K": [-0.19, -0.13, -0.07, 0.0], "600 K": [-0.41, -0.3, -0.18, -0.05], "900 K": [-0.65, -0.48, -0.3, -0.11]}, "conductivity_mass_in_electron_masses": {"300 K": [9.6, 9.6, 9.7, 11], "600 K": [15, 15, 15, 16], "900 K": [21, 21, 21, 22]}, "seebeck_mass_in_electron_masses": {"300 K": [8.4, 8.4, 8.3, 7.3], "600 K": [5.6, 5.6, 5.6, 5.1], "900 K": [4.5, 4.5, 4.5, 4.2]}, "highest_power_factor_over_relaxation_time_1e10_W_per_m_K2_s": {"300 K": 7.7, "600 K": 7.3, "900 K": 6.8}, "doping_at_that_power_factor_per_cm3": {"300 K": 7e+20, "600 K": 1e+21, "900 K": 1e+21}, "seebeck_coefficient_at_that_power_factor_microvolt_per_K": {"300 K": 197, "600 K": 207, "900 K": 233}, "gap_of_these_bands_eV": 3.47}, "ground_state": {"method": "r²SCAN", "program": "dft", "energy_above_hull_meV_per_atom": 0, "magnetic_order": "none"}, "notes_on_the_results": {"notes": ["The holes are so heavy that they may hop rather than move in bands, which the calculation assumes.", "The bands have a gap of 3.47 eV, against a gap of 3.49 eV without spin–orbit coupling.", "Within 0.3 eV of their top, the valence bands have maxima at Γ (one valley, shared by 2 bands), at Γ (one valley, 0.04 eV lower), at a point near k = (0.48, −0.13, 1.17) (6 valleys, 0.13 eV lower), at the zone-boundary point k = (0, 0, 1.5) (one valley, 0.20 eV lower) and further off at other points. Here k is in the reciprocal axes of the conventional cell. Valleys with a barrier of under 15 meV between them count as one.", "The highest power factor is sought among the dopings of 10¹⁷ to 10²¹ per cm³ that give the coefficient the carriers' own sign, and leave the Fermi level within 0.5 eV of the gap. At 600 and 900 K it is still rising at one of those limits."]}, "run_times": {"this_property": ["r²SCAN+SOC single point with band energies, 2 runs (34 atoms, 25 k-points): 63 s (bands at 18 k-points) and 2.6 min (bands at 49 k-points) on 16 vCPUs (Intel Xeon).", "BoltzTraP2, band interpolation and Boltzmann transport (34 atoms, 48 bands, 39 irreducible k-points): 7 s on 4 vCPUs (AMD EPYC).", "BoltzTraP2, band interpolation and search for valleys (34 atoms, 48 bands, 39 irreducible k-points): 2 s on 4 vCPUs (AMD EPYC).", "Together these used 59 vCPU-minutes."]}}